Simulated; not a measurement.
{"formula": "ZrNi6Zn6", "space_group": "Immm", "property": "electric field gradients and quadrupole couplings", "method": {"name": "r²SCAN", "program": "our DFT code", "known_error": "In our tests on 74 crystals, 83 quadrupole couplings of various elements lay typically 10% from the measured ones, and within 25% four times in five, though small ones can be far off."}, "notes": ["The gradients are for atoms at rest. Vzz is the tensor's principal value of largest size. A coupling is the size of eQVzz/h, for the isotope's tabulated quadrupole moment Q (Stone, IAEA, INDC(NDS)-0833, 2021). A site's number counts its element's sites in the structure's order."], "caution": "Some of these results are doubtful; see the notes after them.", "structure": {"cell": {"a": 4.838, "b": 8.149, "c": 8.405}, "sites": [["Zr", "2a", 0, 0, 0], ["Ni", "4h", 0, 0.2753, 0.5], ["Ni", "8k", 0.25, 0.25, 0.25], ["Zn", "4g", 0, 0.3402, 0], ["Zn", "4i", 0, 0, 0.349], ["Zn", "4j", 0.5, 0, 0.1988]], "relaxed_in": "r²SCAN", "starting_structure": "a calculated one from the Alexandria database"}, "values": {"sites": {"Zr": {"Vzz_1e21_V_per_m2": 0.91, "asymmetry": 0.05, "isotope": "91Zr", "quadrupole_coupling_size_MHz": 3.88, "highest_NQR_line_MHz": 1.16}, "Ni1": {"Vzz_1e21_V_per_m2": -3.92, "asymmetry": 0.1, "isotope": "61Ni", "quadrupole_coupling_size_MHz": 15.3, "highest_NQR_line_MHz": 7.69}, "Ni2": {"Vzz_1e21_V_per_m2": -3.05, "asymmetry": 0.36, "isotope": "61Ni", "quadrupole_coupling_size_MHz": 11.9, "highest_NQR_line_MHz": 6.1}, "Zn1": {"Vzz_1e21_V_per_m2": 5.47, "asymmetry": 0.42, "Vzz_axis": "along b (along its bonds to Zn and Zr)", "isotope": "67Zn", "quadrupole_coupling_size_MHz": 16.1, "highest_NQR_line_MHz": 4.68}, "Zn2": {"Vzz_1e21_V_per_m2": -5.51, "asymmetry": 0.47, "Vzz_axis": "along b", "isotope": "67Zn", "quadrupole_coupling_size_MHz": 16.2, "highest_NQR_line_MHz": 4.68}, "Zn3": {"Vzz_1e21_V_per_m2": -7.32, "asymmetry": 0.38, "Vzz_axis": "along b", "isotope": "67Zn", "quadrupole_coupling_size_MHz": 21.6, "highest_NQR_line_MHz": 6.31}}}, "ground_state": {"method": "r²SCAN", "program": "our DFT code", "energy_above_hull_meV_per_atom": 52, "magnetic_order": "none"}, "notes_on_the_results": {"notes": ["The gradient at Ni1 and Ni2 is less sure than the known error says. In our repeats of gradients over 0.3 × 10²¹ V/m² that passed our other checks, our DFT code's and VASP's sizes differed by over a quarter at 17 of 48 sites of Ni and 12 of 44 of Ir, against 4% of all others.", "At Zr, Ni1 and Ni2, a coarser mesh of k-points may change the gradient by up to a quarter, or by 0.04 × 10²¹ V/m² where it is small."]}, "run_times": {"this_property": ["Our DFT code, r²SCAN single point with electric field gradients, 2 runs (13 atoms): 10 s (540 k-points) and 33 s (1,215 k-points) on 16 vCPUs."]}}